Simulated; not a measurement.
{"property": "migration barrier of a dopant or an impurity", "host": "TiO2", "host_structure": "anatase", "guest": "As", "defect": "interstitial As", "charge": 5, "unpaired_electrons": 0, "choice_of_charge": "A rough first look in r²SCAN tried the charges +5, +3, +1 and −1, and set aside +1, for which it had no lowest form that held its carriers. This one was taken as the lowest of the rest over part of the gap. It needn't be the stable one at a given Fermi level.", "definition": "The highest point of the lowest path that was found on which the guest can travel without end in at least one direction, counted from the defect's lowest form (a form is a relaxed local minimum), at a fixed charge and spin. As for diffusion in equilibrium, the path needn't pass through that form, though a guest that starts there has to get out of it first. The guest may take a host atom's site while that atom stays beside it (within 3.3 Å for the lowest form, unless the path has a lower one, and about 4.7 Å on the way, or 0.3 Å more in the larger cell). It leaves out the energy to form the defect, and any trapping at others.", "method": "Plane-wave PAW DFT in our DFT code, on the host's r²SCAN lattice, with the supercell fixed and all atoms free. Forms were relaxed from many starts and joined by climbing-image elastic bands, in r²SCAN at 420 eV, in 96 sites with one mean-value k-point. The search then went on from its low forms and hops in 216 sites with one mean-value k-point. In all it took 66 relaxations and 45 bands in r²SCAN. r²SCAN's barrier is from single points on the deciding structures, at 520 eV with 2×2×2 k-points. HSE06's adds to each of those the change from r²SCAN to HSE06 in the 96-site cell, where both relaxed the forms and the bands. HSE06 had no search of its own. The barrier has no spin polarisation. Single points at 420 eV, with the searches' k-points, then tested the lowest form and the highest saddle against r²SCAN's triplet and, if that lay under 2.5 eV above, against a start with opposite spins. Warnings about magnetism can come from those. A charged cell has a uniform background, and no correction, which would nearly cancel in a barrier. There is no zero-point, thermal, spin–orbit or added dispersion term.", "known_errors": "Against measured barriers of interstitials, r²SCAN missed 13 in covalent semiconductors, mostly silicon, by 0.11 eV on average (at worst 0.75 too low); 5 of H, Li and He in TiO₂, SnO₂ and In₂O₃ by 0.42 eV on average (at worst 1.15 too low); and 10 loosely measured ones, most in nitrides, by 0.43 eV on average (at worst 1.15 too low). HSE06 did about as well. None was of a halogen or in HfO₂, ZrO₂ or Al₂O₃, and a measured barrier can include trapping or be along a harder direction. The search can miss a lower form or path. A second one, with other random starts and twice the effort, moved 3 of 97 barriers by over 0.1 eV. VASP, on the same structures, came within 0.02 eV of 18 r²SCAN barriers of closed-shell defects in hosts with a gap, on average, and 0.11 at worst.", "migration_barrier_eV": {"r2SCAN": 1.75, "HSE06": 1.86}, "r2SCAN_barrier_is_for_travel": "in all three dimensions", "directions": {"about": "These are r²SCAN's as relaxed, and those by extent count from form A. Directions and planes are in the conventional cell, and stand for their equivalents, which together may span more dimensions than one path does. All but the lowest had a lighter search, and so are upper bounds.", "r2SCAN_barriers_by_extent_of_travel_eV": {"in all three dimensions": 1.75}}, "path": {"about": "Structures and energies here are r²SCAN's as relaxed, before the final single points, and energies count from form A. A letter stands for all of a form's copies by symmetry, and a hop may be taken either way. Up to five of the lowest forms are listed, with those on the path. Other atoms than those named may lie well off their sites.", "forms": {"A": {"r2SCAN_energy_eV": 0.0, "is": "As between the sites. Nearest to the guest are 5 O at 1.72 to 1.80 Å."}, "B": {"r2SCAN_energy_eV": 0.54, "is": "As on a site of Ti, with a displaced Ti atom 2.9 Å from it. Nearest to the guest are 6 O at 1.77 to 2.00 Å."}, "C": {"r2SCAN_energy_eV": 0.75, "is": "As on a site of Ti, with a displaced Ti atom 2.9 Å from it. Nearest to the guest are 6 O at 1.77 to 1.94 Å."}, "D": {"r2SCAN_energy_eV": 1.45, "is": "As between the sites. Nearest to the guest are 6 O at 1.78 to 1.88 Å."}, "E": {"r2SCAN_energy_eV": 1.94, "is": "As between the sites. Nearest to the guest are 5 O at 1.71 to 1.87 Å."}}, "hops": [{"hop": 1, "between": ["A", "D"], "largest_moves": "As by 1.2 Å", "r2SCAN_energies_along_it_eV": [0.0, 0.37, 1.47, 1.75, 1.45], "is_the_highest": true}], "a_sequence_of_hops_that_repeats": [1, 1], "at_the_highest_saddle": "Nearest to the guest are 4 O at 1.72 to 1.75 Å."}, "r2SCAN_as_relaxed_by_sites_in_the_supercell_eV": {"96": 1.65, "216": 1.75, "96, for the larger cell's form and saddle": 1.65}, "structures": {"about": "The cells are the host's r²SCAN ones. The atoms are those within 4.5 Å of the guest, in Å from it, as r²SCAN relaxed them. The saddle needn't lie beside the lowest form.", "space_group": "I4_1/amd (141)", "conventional_cell_ang": [[3.778, 0.0, 0.0], [0.0, 3.778, 0.0], [0.0, 0.0, 9.583]], "supercell_ang": [[0.0, 11.334, -9.583], [-11.334, 0.0, -9.583], [-11.334, 0.0, 9.583]], "lowest_form": ["As 0.00 0.00 0.00", "O 0.00 0.00 1.72", "O 0.00 1.62 -0.65", "O 0.00 -1.62 -0.65", "O -1.80 0.00 -0.13", "O 1.80 0.00 -0.13", "Ti 2.10 0.00 2.03", "Ti -2.10 0.00 2.03", "Ti -2.09 -2.07 -0.44", "Ti 2.09 2.07 -0.44", "Ti -2.09 2.07 -0.44", "Ti 2.09 -2.07 -0.44", "O 2.01 -1.88 1.52", "O -2.01 -1.88 1.52", "O 2.01 1.88 1.52", "O -2.01 1.88 1.52", "O 0.00 0.00 -3.18", "Ti 0.00 -1.92 -2.91", "Ti 0.00 1.92 -2.91", "O 1.86 1.97 -2.36", "O -1.86 1.97 -2.36", "O -1.86 -1.97 -2.36", "O 1.86 -1.97 -2.36", "O -1.77 0.00 3.83", "O 1.77 0.00 3.83", "O -1.84 -3.82 -0.04", "O 1.84 3.82 -0.04", "O 1.84 -3.82 -0.04", "O -1.84 3.82 -0.04", "O -3.84 1.87 -0.81", "O -3.84 -1.87 -0.81", "O 3.84 1.87 -0.81", "O 3.84 -1.87 -0.81", "O 0.00 -3.70 2.37", "O 0.00 3.70 2.37"], "highest_saddle": ["As 0.00 0.00 0.00", "O -0.02 -0.68 1.58", "O -0.02 1.34 -1.07", "O 1.48 -0.68 -0.61", "O -1.51 -0.67 -0.59", "O 1.72 1.12 0.95", "O -1.82 1.14 0.97", "Ti 2.13 1.43 -1.00", "Ti 2.12 -0.78 1.59", "Ti -2.17 1.42 -0.98", "Ti -2.16 -0.76 1.58", "O -0.02 -2.74 -1.32", "O 1.98 -2.56 1.03", "O -2.03 -2.56 1.03", "Ti 1.88 -2.74 -0.96", "Ti -1.91 -2.74 -0.95", "O -0.03 3.06 1.85", "O 1.84 1.28 -2.85", "Ti -0.03 1.22 -3.42", "O -1.89 1.27 -2.85", "O -0.02 -0.69 -3.66", "O 2.04 3.16 -0.53", "O -2.08 3.16 -0.53", "O 1.84 -0.74 3.40", "O -1.88 -0.73 3.40", "Ti 1.86 3.15 1.50", "Ti -1.92 3.15 1.50", "Ti -0.02 -0.69 4.00", "O 3.85 1.08 -1.30", "Ti -0.02 -2.61 -3.30", "O -3.89 1.08 -1.30", "O 3.86 -0.60 1.87", "O 1.87 -2.63 -2.90", "O -1.91 -2.62 -2.90", "O -3.90 -0.61 1.87", "O -0.02 1.20 4.25"]}, "warnings_in_any_run_including_those_set_aside": {"cutoff_below_recommended": "The cutoff of 420 eV is below the recommended 500 eV.", "changed_orbitals": "An atom's p, d or f electrons moved to other orbitals or atoms between two SCF runs.", "neb_end_point": "The first end point is at least 1.303 eV higher than another geometry on the same side of the energy maximum, so the barrier from this end point is underestimated.", "lost_moment": "An atom or the cell lost its initial magnetic moment."}, "run_times": ["a first look at one charge, with several r²SCAN relaxations side by side, in our DFT code (97 atoms): 208 s on 16 vCPUs (AMD EPYC).", "a stretch of the search, which is many r²SCAN relaxations and elastic bands, in our DFT code, 2 runs (97 to 217 atoms): 1,888 to 5,668 s each on 16 vCPUs (AMD EPYC).", "r²SCAN single point, in our DFT code, 2 runs (97 atoms): 20 to 26 s each on 16 vCPUs (AMD EPYC).", "r²SCAN single point, at the higher cutoff and on the finer mesh, in our DFT code, 2 runs (217 atoms): 204 to 214 s each on 16 vCPUs (AMD EPYC).", "relaxations in r²SCAN and then in HSE06, in our DFT code (97 atoms): 105 s on 16 vCPUs (AMD EPYC).", "elastic bands in r²SCAN and then in HSE06, with their ends' relaxations, in our DFT code (97 atoms): 433 s on 16 vCPUs (AMD EPYC).", "HSE06 single point, in our DFT code (97 atoms): 78 s on 16 vCPUs (AMD EPYC).", "r²SCAN single points that test a closed shell against spin-polarised states, in our DFT code, 3 runs (97 to 217 atoms): 47 to 342 s each on 16 vCPUs (AMD EPYC)."]}